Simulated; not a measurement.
{"formula": "C9H16O5Si2", "space_group": "C2/c", "property": "refractive index and optical absorption", "method": {"name": "r²SCAN+rVV10 by independent particles, moved to HSE06's gap, without excitons, local fields, phonons or spin–orbit coupling", "program": "dft", "known_error": "In our tests on three crystals of molecules or rare-gas atoms the refractive index was 6 to 9% too high, partly because their relaxed cells are denser than the measured ones."}, "notes": ["The onsets rest on HSE06's gap, which is too narrow in such crystals, and leave out excitons, which lower a real edge and so take back much of that error, or reverse it. In our two tests, that gap lay 0.3 and 0.4 eV above the measured edge of absorption.", "Coordinates of k are in the reciprocal axes of the conventional cell.", "The remaining notes are on the crystal's structure and ground state.", "In a crystal of molecules, the gap in r²SCAN+rVV10 was typically 35 to 45% narrower than by G₀W₀ in our tests."], "values": {"refractive_index_at_long_wavelengths": 1.6, "electronic_permittivity": 2.55, "refractive_index_at_589_nm": 1.61, "refractive_index_at_589_nm_by_polarisation": {"at 22° from a": 1.58, "at 36° from c": 1.61, "along b": 1.63}, "birefringence_at_long_wavelengths": 0.05, "birefringence_at_589_nm": 0.053, "abbe_number": 69, "onset_of_direct_absorption_at_1_per_μm_eV": 7.5, "onset_above_band_gap_eV": 0.06, "onset_of_direct_absorption_at_10_per_μm_eV": 7.8, "direct_absorption_at_589_nm_per_μm": 0, "efficiency_of_an_ideal_solar_cell_0.5_μm_thick_by_direct_absorption_percent": 0.0}, "structure": {"cell": {"a": 9.901, "b": 7.649, "c": 14.864, "beta": 103.91}, "sites": [["H", "8f", 0.0666, 0.0759, 0.4441], ["H", "8f", 0.0463, 0.4474, 0.4355], ["H", "8f", 0.0729, 0.3129, 0.222], ["H", "8f", 0.1059, 0.0908, 0.1221], ["H", "8f", 0.1892, 0.429, 0.9984], ["H", "8f", 0.2064, 0.4382, 0.4036], ["H", "8f", 0.2337, 0.0174, 0.2476], ["H", "8f", 0.267, 0.092, 0.3634], ["Si", "8f", 0.0799, 0.2876, 0.852], ["C", "4e", 0, 0.2374, 0.25], ["C", "8f", 0.0065, 0.0264, 0.1182], ["C", "8f", 0.0495, 0.0688, 0.2983], ["C", "8f", 0.1363, 0.4748, 0.9293], ["C", "8f", 0.1983, 0.0094, 0.3116], ["O", "4e", 0, 0.6399, 0.25], ["O", "8f", 0.0252, 0.1585, 0.6081], ["O", "8f", 0.2153, 0.168, 0.845]], "relaxed_in": "r²SCAN+rVV10", "starting_structure": "a measured one from the Crystallography Open Database"}, "ground_state": {"method": "r²SCAN+rVV10", "program": "dft", "energy_above_hull_meV_per_atom": 229, "magnetic_order": "none"}, "notes_on_the_results": {"notes": ["Every transition is moved up by 1.07 eV, which makes the least direct gap 7.46 eV, as in HSE06. That is also its band gap, to within 0.02 eV.", "The transition across r²SCAN+rVV10's least direct gap, at a point near k = (0, 0.43, 0), is weak: its Kane energy 2|p|²/m is 0.32 eV, as a mean over polarisations. That is summed over the 2 transitions within about 0.03 eV of the lowest. The first transition at that point whose mean Kane energy is 1 eV or more lies 1.54 eV higher.", "Some polarisation reaches 1 per μm at 7.47 eV, and at 7.59 eV all of them do, a spread of 0.12 eV. The first polarisation lies along b and the last at 36° from a, 90° apart.", "Up to 14 eV, the mean ε₂, smoothed by 0.1 eV, has a peak of 3.5 at 12.0 eV.", "The remaining notes are on the crystal's structure and ground state.", "Its volume ends 9% smaller than in the measured structure from which it began. The calculation leaves out thermal and zero-point expansion."]}, "run_times": {"this_property": ["HSE06 single point with band energies (64 atoms, 9 k-points, bands at 7 k-points): 25 s on 16 vCPUs (AMD EPYC).", "r²SCAN+rVV10 single point with independent-particle optics (64 atoms, 36 k-points, 240 bands, k·p interpolation between the k-points): 31 s on 16 vCPUs (AMD EPYC).", "r²SCAN+rVV10 single point with independent-particle optics (64 atoms, 36 k-points, 1 k-point for the optics, 105 empty bands): 16 s on 16 vCPUs (AMD EPYC).", "Together these used 19 vCPU-minutes."]}}